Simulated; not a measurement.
{"formula": "ZnCr2O4", "space_group": "Fd-3m", "property": "the optical frequencies, with the atoms that move in each", "method": {"name": "lattice dynamics at Γ, starting from the crystal as relaxed in MS2", "program": "VASP 6.6.1", "run_in": "MS2", "as_run": ["VASP calculated the vibrations at Γ from displacements in MS2, for the relaxed crystal, in its magnetic order and averaged over that order's domains."], "in_general": "The harmonic frequencies at the zone centre of the primitive cell are calculated in the ground state's own method and magnetic order, for a metal or an insulator. They leave out the longitudinal shift, anharmonicity and the rest of the zone, so they can't show that a crystal is stable. Against 15 or more crystals' measurements, r²SCAN's and HSE06's highest frequency was typically 2 or 3% off, more if soft. Our DFT code gives the force constants, or VASP the forces on displaced atoms, from which our own scripts take them. The scripts impose the crystal's symmetry and the acoustic sum rule, and find the modes."}, "notes": ["VASP calculated the vibrations at Γ from displacements in MS2, for the relaxed crystal, in its magnetic order and averaged over that order's domains."], "structure": {"origin_choice": 2, "cell": {"a": 8.312}, "sites": [["Zn", "8a", 0.125, 0.125, 0.125], ["Cr", "16d", 0.5, 0.5, 0.5], ["O", "32e", 0.2611, 0.2611, 0.2611]], "relaxed_in": "MS2", "starting_structure": "a measured one from the Crystallography Open Database"}, "values": {"lowest_optical_vibration_at_Γ_in_cm⁻¹": 178, "highest_vibration_at_Γ_without_the_longitudinal_shift_in_cm⁻¹": 691}, "notes_on_the_results": {"notes": ["Optical vibrations at Γ in cm⁻¹, each with the element that has the largest share of its kinetic energy: 178 (×3, 55% Zn), 180 (×3, 95% Zn), 205 (×3, 78% Cr), 302 (×2, 96% Cr), 355 (×3, 68% Cr), 436 (×3, 100% O), 438 (91% Cr), 454 (×2, 100% O), 468 (×3, 78% O), 492 (×2, 96% O), 494 (×3, 66% O), 508 (×3, 97% O), 602 (×3, 99% O), 611 (×3, 77% O), 658 (91% O), 691 (100% O). In a polar crystal these are the transverse frequencies.", "Each element's frequency in cm⁻¹, if one of its atoms moved in every primitive cell, all in step, with the other atoms held, as a root mean square over sites and directions: Zn 206, Cr 346 and O 505. The root mean square of all the frequencies at Γ, with the three acoustic ones as zero, is 431 cm⁻¹."]}, "run_times": {"this_calculation": ["VASP, MS2 forces in one displaced cell for Γ phonons, 14 runs (28 atoms, 64 k-points, spin-polarised): 17 to 39 min each on 16 vCPUs, summing to 6.7 h."]}}